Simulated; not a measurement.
{"formula": "YZn3", "space_group": "Pnma", "property": "electron–phonon coupling and superconductivity", "method": {"name": "Harmonic phonons and their coupling to the electrons by linear response in r²SCAN, without spin–orbit coupling, and then the isotropic Eliashberg equations, with an assumed μ* of 0.13, the conventional value (arXiv:cond-mat/9604124), which we take at the phonons' root mean square energy", "program": "dft", "known_error": "In our tests on 39 superconductors it gave 0.3 to 5.5 times the measured transition temperature, and typically 1.3 times, on 20 its λ was typically 1.5 times the value inferred from experiment, and a few metals that hardly superconduct, or don't, got transitions of up to 12 K."}, "notes": ["The mesh of phonons stands for a supercell 12 Å wide. The electrons' smearing of 0.4 eV, with which the phonons were calculated, can hide a weak charge-density wave. For the sums over the Fermi surface, the phonons and their coupling were interpolated onto a much denser mesh.", "Our own script gets the gap at 0 K, which is Δ and not 2Δ, from the isotropic transition by Mitrović's fit, the coherence length from that gap, and the penetration depth from λ and the plasma energy, as means over directions for a crystal without defects."], "caution": "Some of these results are doubtful; see the notes after them.", "values": {"electron_phonon_coupling_lambda": 0.42, "lambda_by_the_element_that_moves": {"Y": 0.11, "Zn": 0.31}, "three_lowest_branches_share_of_lambda_percent": 15, "most_strongly_coupled_share_of_the_zone_that_gives_half_of_lambda_percent": 44, "superconducting_temperature_K": 0.33, "superconducting_temperature_at_other_mu_star_K": {"0.10": 0.71, "0.16": 0.12}, "superconducting_temperature_anisotropic_K": 0.34, "superconducting_temperature_by_mcmillans_formula_K": 0.37, "superconducting_temperature_by_allen_and_dynes_formula_K": 0.38, "superconducting_gap_meV": 0.05, "london_penetration_depth_nm": 63, "coherence_length_nm": 1500, "sommerfeld_coefficient_with_phonon_enhancement_mJ_per_K2_per_mol_of_formula_units": 5.5, "states_of_both_spins_at_fermi_level_per_eV_per_atom": 0.41, "plasma_energy_eV": 3.8, "root_mean_square_fermi_speed_1e6_m_per_s": 0.49, "coupling_weighted_logarithmic_mean_phonon_energy_meV": 13, "coupling_weighted_root_mean_square_phonon_energy_meV": 15, "lambda_times_mean_square_phonon_energy_meV2": 92, "phonon_energy_below_which_half_of_lambda_lies_meV": 13, "highest_phonon_energy_meV": 27}, "structure": {"cell": {"a": 6.644, "b": 4.338, "c": 10.009}, "sites": [["Y", "4c", 0.2202, 0.25, 0.1601], ["Zn", "4c", 0.0845, 0.25, 0.8541], ["Zn", "4c", 0.2761, 0.25, 0.4554], ["Zn", "4c", 0.4619, 0.25, 0.8931]], "relaxed_in": "r²SCAN", "starting_structure": "a measured one from the Crystallography Open Database"}, "ground_state": {"method": "r²SCAN", "program": "dft", "energy_above_hull_meV_per_atom": 0, "magnetic_order": "none"}, "notes_on_the_results": {"notes": ["The anisotropic transition temperature is from equations that let the gap vary over the Fermi surface, and follow the density of states away from the Fermi level. At a quarter of that temperature, the middle 90% of the states at the Fermi level have gaps of 0.042 to 0.058 meV, a spread of 32% of their mean. With a transition under 1 K, that spread is unsure, and isn't among the values.", "With an eighth of the points on the mesh for the Fermi surface, λ comes out within 1%, and the transition within 0.1 K. The full mesh's density of states is within 3% of the converged one. The phonons' own mesh wasn't refined. At q = (0, 0, 0.5), q = (0, 0.5, 0), q = (0, 0.5, 0.5), q = (0.5, 0, 0), q = (0.5, 0.5, 0) and q = (0.5, 0.5, 0.5) in the reciprocal axes of the cell that is given, where a distortion would double the primitive cell, the phonons are merely interpolated, so an instability there could be missed."]}, "run_times": {"this_property": ["r²SCAN single point (16 atoms, 36 k-points): 10 s on 4 vCPUs (AMD EPYC).", "r²SCAN single point (16 atoms, 320 k-points): 14 s on 16 vCPUs (AMD EPYC).", "r²SCAN relaxation (16 atoms, 126 k-points, 5 steps): 12 s on 16 vCPUs (AMD EPYC).", "r²SCAN DFPT electron–phonon coupling with its ground state, Boltzmann resistivity and Eliashberg equations (16 atoms, 162 k-points, 6-point q-mesh, 3,072-point fine k- and q-mesh): 65 min on 60 vCPUs (Intel Xeon).", "Together these used 65 vCPU-hours."]}}